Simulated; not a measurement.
{"formula": "SnF4", "space_group": "I4/mmm", "property": "formation and cohesive energy", "units": {"formation energy": "eV per atom", "cohesive energy": "eV per atom"}, "notes": ["The measured volume is a single paper's, mostly at room temperature, and other papers' can differ from it by 1 or 2%.", "These energies are for 0 K, without zero-point motion, and without spin–orbit coupling unless their method names it.", "The starting structure is a measured one from the Crystallography Open Database, with 5 atoms in the primitive cell.", "A method without structure_from relaxed the crystal itself. Its time sums all of its runs on this crystal, with any search of magnetic orders. A method with structure_from starts from that ground state, whose runs its time leaves out, and so does one with relaxed_again_from, which then relaxes the crystal by its own method. Runs on elements and free atoms, which many crystals share, are mostly left out too. Machines differ, so like runs' times can differ severalfold. K-points are counted before symmetry."], "calculated": {"learned potentials": [{"method": "MACE-MPA-0 (a learned potential that was trained on PBE), at its own relaxed structure and not DFT's", "program": "UPET 0.3.1; MACE 0.3.16; ASE 3.30", "values": {"formation energy": -2.339}, "vCPU_hours": 0.21, "longest_run": "The learned potentials MACE-MPA-0, PET-MAD, PET-OMat and PET-OMATPES, relaxation in each (16 atoms): 33 s on 4 vCPUs (AMD EPYC)", "time_is_shared_with": ["PET-MAD", "PET-OMATPES", "PET-OMat"]}, {"method": "PET-MAD (a learned potential that was trained on r²SCAN), at its own relaxed structure and not DFT's", "program": "UPET 0.3.1; MACE 0.3.16; ASE 3.30", "values": {"formation energy": -2.619}, "vCPU_hours": 0.21, "longest_run": "The learned potentials MACE-MPA-0, PET-MAD, PET-OMat and PET-OMATPES, relaxation in each (16 atoms): 33 s on 4 vCPUs (AMD EPYC)", "time_is_shared_with": ["PET-OMATPES", "PET-OMat", "MACE-MPA-0"]}, {"method": "PET-OMat (a learned potential that was trained on PBE), at its own relaxed structure and not DFT's", "program": "UPET 0.3.1; MACE 0.3.16; ASE 3.30", "values": {"formation energy": -2.343}, "vCPU_hours": 0.21, "longest_run": "The learned potentials MACE-MPA-0, PET-MAD, PET-OMat and PET-OMATPES, relaxation in each (16 atoms): 33 s on 4 vCPUs (AMD EPYC)", "time_is_shared_with": ["PET-MAD", "PET-OMATPES", "MACE-MPA-0"]}, {"method": "PET-OMATPES (a learned potential that was trained on r²SCAN), at its own relaxed structure and not DFT's", "program": "UPET 0.3.1; MACE 0.3.16; ASE 3.30", "values": {"formation energy": -2.606}, "vCPU_hours": 0.21, "longest_run": "The learned potentials MACE-MPA-0, PET-MAD, PET-OMat and PET-OMATPES, relaxation in each (16 atoms): 33 s on 4 vCPUs (AMD EPYC)", "time_is_shared_with": ["PET-MAD", "PET-OMat", "MACE-MPA-0"]}], "the local density approximation": [{"method": "LDA", "program": "our DFT code", "notes": ["Its PAW files were made for PBE, and in tests two programs' LDA formation energies typically differed by 0.01 eV per atom, and by 0.02 in oxides."], "values": {"formation energy": -2.57}, "volume_above_measured_percent": -5.0, "vCPU_hours": 0.026, "longest_run": "Our DFT code, LDA relaxation (5 atoms, 128 k-points, 8 steps): 6 s on 4 vCPUs (Intel Xeon)"}], "GGAs": [{"method": "BLYP", "program": "our DFT code", "caution": "Some of these results are doubtful; see the notes after them.", "values": {"formation energy": -2.348}, "volume_above_measured_percent": 29.6, "vCPU_hours": 0.033, "longest_run": "Our DFT code, BLYP relaxation (5 atoms, 128 k-points, 13 steps): 8 s on 4 vCPUs (AMD EPYC)", "notes_on_the_results": {"notes": ["Its layers, chains or molecules are all but unbound in this functional, so its volume probably depends on where the relaxation stopped."]}}, {"method": "PBE", "program": "VASP 6.6.1", "values": {"formation energy": -2.355}, "volume_above_measured_percent": 17.9}, {"method": "PBE", "program": "our DFT code", "values": {"formation energy": -2.353}, "volume_above_measured_percent": 17.3, "vCPU_hours": 0.031, "longest_run": "Our DFT code, PBE relaxation (5 atoms, 128 k-points, 11 steps): 7 s on 4 vCPUs (AMD EPYC)"}, {"method": "PBEsol", "program": "our DFT code", "values": {"formation energy": -2.374}, "volume_above_measured_percent": 6.1, "vCPU_hours": 0.031, "longest_run": "Our DFT code, PBEsol single point (5 atoms, 128 k-points, spin-polarised): 10 s on 4 vCPUs (Intel Xeon)"}, {"method": "PBEsol", "program": "VASP 6.6.1", "values": {"formation energy": -2.377}, "volume_above_measured_percent": 5.9}, {"method": "revPBE", "program": "our DFT code", "caution": "Some of these results are doubtful; see the notes after them.", "values": {"formation energy": -2.269}, "volume_above_measured_percent": 61.5, "vCPU_hours": 0.048, "longest_run": "Our DFT code, revPBE relaxation (5 atoms, 128 k-points, 19 steps): 24 s on 4 vCPUs (Intel Xeon)", "notes_on_the_results": {"notes": ["Its relaxation moved far from the starting structure, so its bonding may differ from the real crystal's.", "Its layers, chains or molecules are all but unbound in this functional, so its volume probably depends on where the relaxation stopped."]}}, {"method": "RPBE", "program": "our DFT code", "caution": "Some of these results are doubtful; see the notes after them.", "values": {"formation energy": -2.282}, "volume_above_measured_percent": 48.2, "vCPU_hours": 0.033, "longest_run": "Our DFT code, RPBE relaxation (5 atoms, 128 k-points, 15 steps): 9 s on 4 vCPUs (Intel Xeon)", "notes_on_the_results": {"notes": ["Its relaxation moved far from the starting structure, so its bonding may differ from the real crystal's.", "Its layers, chains or molecules are all but unbound in this functional, so its volume probably depends on where the relaxation stopped."]}}], "GGAs with dispersion forces": [{"method": "BEEF-vdW", "program": "VASP 6.6.1", "values": {"formation energy": -2.479}, "volume_above_measured_percent": 14.4}, {"method": "optB86b-vdW", "program": "VASP 6.6.1", "values": {"formation energy": -2.47}, "volume_above_measured_percent": 3.0}, {"method": "optB88-vdW", "program": "VASP 6.6.1", "values": {"formation energy": -2.503}, "volume_above_measured_percent": 2.9}, {"method": "PBE+D3", "program": "our DFT code", "values": {"formation energy": -2.38}, "volume_above_measured_percent": 7.6, "vCPU_hours": 0.032, "longest_run": "Our DFT code, PBE+D3 relaxation (5 atoms, 128 k-points, 9 steps): 12 s on 4 vCPUs (Intel Xeon)"}, {"method": "rev-vdW-DF2", "program": "VASP 6.6.1", "values": {"formation energy": -2.446}, "volume_above_measured_percent": 4.0}, {"method": "revPBE+D3", "program": "our DFT code", "values": {"formation energy": -2.3}, "volume_above_measured_percent": 10.4, "vCPU_hours": 0.028, "longest_run": "Our DFT code, revPBE+D3 relaxation (5 atoms, 128 k-points, 9 steps): 7 s on 4 vCPUs (Intel Xeon)"}, {"method": "rVV10", "program": "VASP 6.6.1", "values": {"formation energy": -2.46}, "volume_above_measured_percent": 3.5}, {"method": "vdW-DF-cx", "program": "VASP 6.6.1", "values": {"formation energy": -2.416}, "volume_above_measured_percent": 6.0}, {"method": "vdW-DF2", "program": "VASP 6.6.1", "values": {"formation energy": -2.488}, "volume_above_measured_percent": 9.1}, {"method": "vdW-DF3-opt2", "program": "VASP 6.6.1", "values": {"formation energy": -2.473}, "volume_above_measured_percent": 2.3}, {"method": "BEEF-vdW, with its ensemble's spread", "program": "VASP 6.6.1", "relaxed_again_from": "r²SCAN+rVV10", "uncertainty_of_the_calculation": {"formation energy": 0.21}, "values": {"formation energy": -2.479}}], "meta-GGAs": [{"method": "LAK", "program": "VASP 6.6.1", "values": {"formation energy": -2.759}, "volume_above_measured_percent": -1.5}, {"method": "MS2", "program": "VASP 6.6.1", "values": {"formation energy": -2.35}, "volume_above_measured_percent": 3.9}, {"method": "OFR2", "program": "VASP 6.6.1", "notes": ["In our tests this functional took one or more elements, which it isn't run on, to energies that seem too low by over 0.1 eV per atom. A compound could do the same."], "values": {"formation energy": -2.358}, "volume_above_measured_percent": 0.4}, {"method": "r²SCAN", "program": "our DFT code", "values": {"formation energy": -2.622, "cohesive energy": 3.98}, "volume_above_measured_percent": 0.6, "vCPU_hours": 0.042, "longest_run": "Our DFT code, r²SCAN relaxation (5 atoms, 128 k-points, 7 steps): 14 s on 4 vCPUs (Intel Xeon)"}, {"method": "r²SCAN", "program": "VASP 6.6.1", "values": {"formation energy": -2.624, "cohesive energy": 3.94}, "volume_above_measured_percent": 0.8}, {"method": "r²SCAN", "program": "ABINIT 10.8.3", "notes": ["With this program's PAW files, the formation energies of some oxides, nitrides and fluorides lay 0.04 to 0.07 eV per atom from another program's in tests."], "values": {"formation energy": -2.627}, "volume_above_measured_percent": 0.1}, {"method": "r²SCAN+D3", "program": "our DFT code", "values": {"formation energy": -2.646}, "volume_above_measured_percent": -1.1, "vCPU_hours": 0.041, "longest_run": "Our DFT code, r²SCAN+D3 single point (5 atoms, 128 k-points, spin-polarised): 12 s on 4 vCPUs (Intel Xeon)"}, {"method": "r²SCAN+D4", "program": "our DFT code", "values": {"formation energy": -2.651}, "volume_above_measured_percent": -1.0, "vCPU_hours": 0.036, "longest_run": "Our DFT code, r²SCAN+D4 relaxation (5 atoms, 128 k-points, 7 steps): 14 s on 4 vCPUs (Intel Xeon)"}, {"method": "r²SCAN+rVV10", "program": "our DFT code", "values": {"formation energy": -2.674, "cohesive energy": 4.08}, "volume_above_measured_percent": -2.7, "vCPU_hours": 0.033, "longest_run": "Our DFT code, r²SCAN+rVV10 relaxation (5 atoms, 128 k-points, 7 steps): 7 s on 4 vCPUs (AMD EPYC)"}, {"method": "SCAN", "program": "VASP 6.6.1", "values": {"formation energy": -2.591}, "volume_above_measured_percent": -0.8}, {"method": "r²SCAN+rVV10, corrected for spin–orbit coupling", "program": "our DFT code", "structure_from": "r²SCAN+rVV10", "spin_orbit_shift_from": {"formation energy": "r²SCAN+rVV10+SOC in our DFT code", "cohesive energy": "r²SCAN+rVV10+SOC in our DFT code"}, "values": {"formation energy": -2.668}, "vCPU_hours": 0.0056, "longest_run": "Our DFT code, r²SCAN+rVV10+SOC single point with band energies (5 atoms, 5×5×5 k-mesh, bands at 10 k-points): 5 s on 4 vCPUs (AMD EPYC)"}, {"method": "r²SCAN, corrected for spin–orbit coupling", "program": "our DFT code", "structure_from": "r²SCAN", "spin_orbit_shift_from": {"formation energy": "r²SCAN+SOC in our DFT code", "cohesive energy": "r²SCAN+SOC in our DFT code"}, "values": {"formation energy": -2.617}, "vCPU_hours": 0.0056, "longest_run": "Our DFT code, r²SCAN+SOC single point with band energies (5 atoms, 5×5×5 k-mesh, bands at 10 k-points): 5 s on 4 vCPUs (AMD EPYC)"}], "hybrid functionals": [{"method": "B3LYP", "program": "our DFT code", "values": {"formation energy": -2.492}, "volume_above_measured_percent": 11.2, "vCPU_hours": 0.17, "longest_run": "Our DFT code, B3LYP relaxation (5 atoms, 75 k-points, 8 steps): 16 s on 16 vCPUs (AMD EPYC)"}, {"method": "HSE06", "program": "our DFT code", "values": {"formation energy": -2.477}, "volume_above_measured_percent": 7.8, "vCPU_hours": 0.14, "longest_run": "Our DFT code, r²SCAN relaxation (5 atoms, 128 k-points, 7 steps): 14 s on 4 vCPUs (Intel Xeon)"}, {"method": "HSE06", "program": "VASP 6.6.1", "values": {"formation energy": -2.475}, "volume_above_measured_percent": 7.8}, {"method": "HSE06+D3", "program": "our DFT code", "values": {"formation energy": -2.505}, "volume_above_measured_percent": 1.3, "vCPU_hours": 0.096, "longest_run": "Our DFT code, HSE06+D3 relaxation (5 atoms, 75 k-points, 7 steps): 8 s on 16 vCPUs (AMD EPYC)"}, {"method": "HSEsol", "program": "our DFT code", "values": {"formation energy": -2.501}, "volume_above_measured_percent": 1.3, "vCPU_hours": 0.22, "longest_run": "Our DFT code, HSEsol relaxation (5 atoms, 75 k-points, 6 steps): 28 s on 16 vCPUs (AMD EPYC)"}, {"method": "PBE0", "program": "our DFT code", "values": {"formation energy": -2.484}, "volume_above_measured_percent": 7.7, "vCPU_hours": 0.14, "longest_run": "Our DFT code, r²SCAN relaxation (5 atoms, 128 k-points, 7 steps): 14 s on 4 vCPUs (Intel Xeon)"}, {"method": "r²SCAN0", "program": "our DFT code", "values": {"formation energy": -2.68}, "volume_above_measured_percent": -1.7, "vCPU_hours": 0.12, "longest_run": "Our DFT code, r²SCAN relaxation (5 atoms, 128 k-points, 7 steps): 14 s on 4 vCPUs (Intel Xeon)"}, {"method": "r²SCANh", "program": "our DFT code", "values": {"formation energy": -2.646}, "volume_above_measured_percent": -0.4, "vCPU_hours": 0.12, "longest_run": "Our DFT code, r²SCAN relaxation (5 atoms, 128 k-points, 7 steps): 14 s on 4 vCPUs (Intel Xeon)"}, {"method": "HSE06, corrected for spin–orbit coupling", "program": "our DFT code", "structure_from": "HSE06", "spin_orbit_shift_from": {"formation energy": "r²SCAN+SOC in our DFT code"}, "values": {"formation energy": -2.472}, "vCPU_hours": 0.093, "longest_run": "Our DFT code, HSE06+SOC single point with band energies (5 atoms, 75 k-points, bands at 1 k-point): 20 s on 16 vCPUs (AMD EPYC)"}], "the RPA": [{"method": "RPA", "program": "VASP 6.6.1", "structure_from": "r²SCAN+rVV10", "qualified_as": {"formation energy": "from white Sn"}, "uncertainty_of_the_calculation": {"formation energy": 0.03, "cohesive energy": 0.05}, "notes": ["The RPA's orbitals, r²SCAN's and not PBEsol's, were chosen here partly because they matched measured energies and volumes slightly better, in tests that may have included this crystal."], "values": {"formation energy": -2.54, "cohesive energy": 3.77}}], "quantum Monte Carlo and coupled clusters": [{"method": "AFQMC", "program": "Our DFT code; VASP 6.6.1", "structure_from": "r²SCAN+rVV10", "uncertainty_of_the_calculation": {"cohesive energy": 0.11}, "notes": ["Our DFT code calculated the energy by auxiliary-field quantum Monte Carlo (AFQMC) for the structure that r²SCAN+rVV10 relaxed, in a supercell of 5 atoms at one k-point, with a basis made from PBEsol's orbitals. VASP carried it to the infinite crystal by the random-phase approximation (RPA) on Hartree–Fock orbitals."], "values": {"cohesive energy": 3.93}}, {"method": "diffusion Monte Carlo", "program": "QMCPACK 4.4.0; Quantum ESPRESSO 7.5", "structure_from": "r²SCAN+rVV10", "uncertainty_of_the_calculation": {"cohesive energy": 0.1}, "notes": ["In our tests, compounds of Ga, Ge, In, Sn, Pb and Bi, whose pseudopotentials have the outer d shell in the core, were bound from 0.5 eV too strongly to 1.2 too weakly for each such atom, so the cohesive energy of SnF₄ may be off by up to 0.24 eV per atom, beyond its error.", "Spin–orbit coupling, which is left out, lowers the free atoms by about 0.06 eV per atom, by measured or calculated levels, so the cohesive energy of SnF₄ is too high by up to about that much, here and in a functional alike."], "values": {"cohesive energy": 4.08}}]}, "without_a_value": [{"methods": ["AM05 in VASP"], "why": "It gave no result. The electrons did not reach self-consistency."}, {"methods": ["revTPSS in VASP"], "why": "Our set-up doesn't run it."}, {"methods": ["r²SCAN-L in VASP"], "why": "Our set-up doesn't run it."}]}